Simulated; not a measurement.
{"formula": "Nb2PS10", "space_group": "P2_12_12", "property": "point defect", "of": {"defect": "Se on S's site", "site": ["S", "4c", 0.1704, 0.1074, 0.596]}, "method": {"name": "HSE06 supercell at one k-point, with the atoms held where r²SCAN+rVV10 left them after a search in PBEsol, and corrected for its size", "program": "VASP 6.6.1, with our DFT code for the band gap and the permittivities, and pydefect 0.10.1 for the correction", "known_error": "This sort of defect wasn't checked systematically, but donors' levels deeper than 0.1 eV were 0.3 eV from measured ones on average, and anion vacancies' 0.5 eV."}, "notes": ["Charges from +2 to −2 were calculated, in a supercell of 104 atoms whose images lie 14.4 Å apart. There, at one mean-value k-point, away from Γ, VASP relaxed 17 defect structures with PBEsol, and then, with r²SCAN+rVV10, the best at each charge that the defect held. A relaxation stops, often at its first step in the second functional, once it is predicted to gain under 4 meV more in the first or 8 meV in the second, and that gain is counted. One that runs out of steps may have up to 50 meV left. The size correction (after Kumagai and Oba) uses a static permittivity of 4.8 to 7.5 by axis. Of three sites it is on the one that is lowest at a charge of 0, by 0.01 and 0.09 eV in PBEsol. Its other charges were started only there, and on another site its levels may differ. Of the ten sites that S has, only three were calculated.", "An electron that might trap itself beside it wasn't sought. Only the nearest neighbours are listed, so longer bonds may be left out.", "The remaining notes are on the crystal's structure and ground state.", "The gap in r²SCAN+rVV10 is typically 20 to 30% too narrow, by our tests."], "values": {"host_band_gap_eV": 2.36, "stable_charges": [0], "transition_levels": []}, "structure": {"cell": {"a": 12.991, "b": 13.84, "c": 7.195}, "sites": [["Nb", "4c", 0.0827, 0.2457, 0.4394], ["Nb", "4c", 0.2093, 0.748, 0.4314], ["P", "4c", 0.0571, 0.6539, 0.1226], ["S", "4c", 0.0601, 0.6187, 0.3997], ["S", "4c", 0.0663, 0.8128, 0.6464], ["S", "4c", 0.0655, 0.8765, 0.3901], ["S", "4c", 0.0716, 0.5327, 0.9455], ["S", "4c", 0.0736, 0.2718, 0.0804], ["S", "4c", 0.1508, 0.357, 0.6815], ["S", "4c", 0.1704, 0.1074, 0.596], ["S", "4c", 0.1902, 0.7238, 0.0713], ["S", "4c", 0.2001, 0.3869, 0.4196], ["S", "4c", 0.2211, 0.1325, 0.3328]], "relaxed_in": "r²SCAN+rVV10", "starting_structure": "a measured one from the Crystallography Open Database"}, "ground_state": {"method": "r²SCAN+rVV10", "program": "our DFT code", "energy_above_hull_meV_per_atom": 0, "magnetic_order": "none"}, "notes_on_the_results": {"notes": ["VASP then ran HSE06 on three of the defect's structures and on the perfect cell, with the atoms held. Those are the states that were stable in r²SCAN or might become so, and the hybrid hasn't tested any other charge. The valence-band top is the perfect cell's highest level, moved by r²SCAN's step from its k-point to the true top, and the gap of 2.4 eV is HSE06's by our DFT code.", "The defect is neutral at every Fermi level, with no level found in the gap. No positive state was found to be stable in the gap. No negative state was found to be stable in the gap (though the crossing (0/−1) lies only 0.07 eV inside the conduction band).", "Counting from the valence-band top, the study from r²SCAN+rVV10's energies, in the same gap, has (0/−1) at 2.22 eV; (−1/−2) at 2.34 eV.", "At a charge of 0, it has 1 S at 2.18 Å and 2 Nb at 2.64 Å, where S had 1 S at 2.03 Å and 2 Nb at 2.50 Å."]}, "run_times": {"this_property": ["Our DFT code, r²SCAN single point (52 atoms, 8 k-points): 29 s on 4 vCPUs (Intel Xeon 6975P-C).", "Our DFT code, r²SCAN single point (52 atoms, 32 k-points): 21 s on 16 vCPUs (AMD EPYC).", "Our DFT code, r²SCAN single point with band energies, 2 runs (52 atoms, 8 k-points): 4 s (bands at 36 k-points) and 5 s (bands at 52 k-points) on one H100 GPU.", "Our DFT code, r²SCAN single point with band energies, 4 runs (52 atoms): from 34 s (16 k-points, bands at 4 k-points) to 1.9 min (8 k-points, bands at 8 k-points) on 4 vCPUs, summing to 4.8 min.", "Our DFT code, HSE06 single point with band energies (52 atoms, 4 k-points, bands at 3 k-points): 6.0 min on 32 vCPUs (AMD EPYC).", "Our DFT code, r²SCAN DFPT Γ-point phonons, permittivity and Born charges with their ground state (52 atoms, 16 k-points, further k-points of its own for the field's response): 8.5 min on 16 vCPUs (AMD EPYC).", "pydefect, finite-size charge corrections, 16 runs: 2 to 3 s each on 4 vCPUs (AMD EPYC), summing to 45 s.", "Its runs, timed or not, include those on the perfect crystal, and the semilocal search for the defect's structures."]}}